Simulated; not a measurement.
{"material": "amorphous Hf₀.₈Si₀.₂O₂ on Si₃Ge", "family": "amorphous insulators on silicon, germanium and other cubic channels", "design": {"channel": "Si3Ge", "host": "Hf", "guest": "Si", "share": 0.2, "nitrogen": 0}, "what": "one cell of amorphous Hf₀.₈Si₀.₂O₂", "formula": "Hf28O70Si7", "method": "Quenched from the melt with the learned potential PET-MAD, which also gave the vibrations, and relaxed with its cell in r²SCAN (our DFT code). The gap with vibrations is from one snapshot, so its difference from the gap at rest is noisy. A gap is at Γ. It passes over one filled level for every 20 anions, and up to as many empty ones that are spread over fewer than ten atoms. The optical permittivity is from r²SCAN in VASP.", "check_against_measurements": {"summary": "This method failed its check, against internal photoemission from one group on 12 channels and photoemission from seven groups on silicon. Between channels, a change in the insulator's conduction edge over the channel's valence edge was 0.68 eV off (root mean square), where 0.5 was allowed and predicting no change gives 0.70. A change of insulator was 0.69 eV off for electrons, against 0.64, and 0.87 for holes, against 0.92. Without silica, both were about twice as far off as predicting no change. Against internal photoemission, the conduction edges of insulators other than silica lay 0.5 eV too low on silicon, on average, and 0.5 eV too high on germanium. Barriers for holes were 0.7 eV too high on average, and Al₂O₃'s and HfO₂'s on silicon 0.9 to 2.3 eV too high. Nine of the alloy channels weren't compared, SiGe among them. The channel's gap, which the barrier for electrons subtracts, is unchecked, as are the density, the permittivity and the bonds.", "properties": {}}, "caveats": ["By our own rule, a cell is partly crystallised if its cations' strongest Bragg peak is over half a perfect crystal's. Glassy ones have 0.15 to 0.4 of it, and some lie between.", "The hybrid's gaps of these glasses can miss those of real films by about 2 eV either way. Silica's is 9.9 eV against a measured 8.9 (Afanas'ev and Stesmans, 2000)."], "quench_ps": 13.8, "partly_crystallised": false, "density_g_cm3": 6.947, "optical_permittivity_zz": 3.291, "gap_ev": {"r2scan": 4.619, "hse06": 5.757, "dielectric_dependent_pbe0": 7.048, "dielectric_dependent_pbe0_with_vibrations": 6.89}, "cations": {"Hf": {"anions_around": 6.107, "median_bond_angstrom": 2.1}, "Si": {"anions_around": 4.0, "median_bond_angstrom": 1.634}}, "largest_force_left_ev_angstrom": 0.066, "structure_from_learned_potential": {"lattice_angstrom": [[11.527, 0.0, 0.0], [0.0, 11.527, 0.0], [0.0, 0.0, 11.527]], "sites_fractional": [["Hf", 0.0166, 0.8173, 0.2953], ["O", 0.2844, 0.2463, 0.9148], ["O", 0.4124, 0.7406, 0.727], ["Hf", 0.838, 0.5115, 0.6904], ["O", 0.7824, 0.0839, 0.1187], ["O", 0.53, 0.1091, 0.3782], ["O", 0.2724, 0.0129, 0.2526], ["O", 0.1198, 0.8805, 0.8734], ["O", 0.8072, 0.5987, 0.0666], ["O", 0.2183, 0.6194, 0.168], ["O", 0.7068, 0.9807, 0.2879], ["O", 0.4947, 0.9684, 0.1903], ["O", 0.8586, 0.2872, 0.4806], ["O", 0.2669, 0.6138, 0.565], ["Si", 0.1997, 0.5881, 0.3056], ["Hf", 0.4811, 0.7959, 0.5645], ["Si", 0.5127, 0.454, 0.9366], ["O", 0.1699, 0.7244, 0.3519], ["Hf", 0.9954, 0.2781, 0.5818], ["Hf", 0.7111, 0.3451, 0.4199], ["O", 0.7126, 0.2009, 0.7851], ["Hf", 0.5768, 0.3026, 0.6993], ["Hf", 0.1714, 0.7876, 0.5274], ["O", 0.5181, 0.384, 0.4138], ["O", 0.8513, 0.8055, 0.6842], ["O", 0.4274, 0.3926, 0.6525], ["O", 0.327, 0.1229, 0.492], ["Hf", 0.2825, 0.7953, 0.8269], ["O", 0.4261, 0.1888, 0.7088], ["O", 0.9774, 0.4589, 0.5706], ["O", 0.8868, 0.1447, 0.894], ["O", 0.6858, 0.9621, 0.8745], ["Hf", 0.7239, 0.8067, 0.814], ["Hf", 0.5848, 0.8345, 0.2893], ["O", 0.2538, 0.7008, 0.9636], ["Si", 0.229, 0.737, 0.095], ["O", 0.9066, 0.8451, 0.4318], ["O", 0.3436, 0.0648, 0.0407], ["O", 0.517, 0.3222, 0.8746], ["Hf", 0.2198, 0.0791, 0.904], ["Hf", 0.0088, 0.9103, 0.0097], ["O", 0.9244, 0.673, 0.2846], ["Hf", 0.0041, 0.782, 0.7565], ["Hf", 0.1969, 0.0991, 0.3818], ["Hf", 0.608, 0.1227, 0.2125], ["Si", 0.8354, 0.012, 0.2326], ["O", 0.1029, 0.806, 0.1184], ["Hf", 0.4795, 0.5642, 0.3819], ["O", 0.584, 0.1618, 0.0338], ["O", 0.2069, 0.1381, 0.7356], ["Si", 0.8571, 0.2025, 0.7694], ["Hf", 0.398, 0.5637, 0.687], ["Hf", 0.955, 0.0016, 0.511], ["Hf", 0.2881, 0.3083, 0.7387], ["O", 0.7812, 0.9873, 0.5469], ["O", 0.9134, 0.9076, 0.1706], ["O", 0.6437, 0.4839, 0.9746], ["O", 0.8155, 0.6182, 0.5547], ["O", 0.0853, 0.0608, 0.0077], ["O", 0.9036, 0.3337, 0.7401], ["O", 0.0664, 0.1439, 0.4915], ["O", 0.4703, 0.546, 0.8438], ["O", 0.3189, 0.8812, 0.5653], ["O", 0.7979, 0.4842, 0.3527], ["O", 0.7835, 0.6006, 0.8283], ["O", 0.6357, 0.785, 0.6616], ["O", 0.3198, 0.5271, 0.3409], ["O", 0.6609, 0.7607, 0.1642], ["Hf", 0.1267, 0.5391, 0.6471], ["O", 0.9189, 0.0589, 0.3326], ["O", 0.0548, 0.8969, 0.6218], ["O", 0.6023, 0.8825, 0.4645], ["O", 0.0909, 0.5102, 0.3462], ["O", 0.8986, 0.8339, 0.8986], ["O", 0.2515, 0.2497, 0.3259], ["O", 0.4322, 0.4159, 0.0458], ["O", 0.9967, 0.6012, 0.7527], ["O", 0.6984, 0.2461, 0.2863], ["O", 0.3267, 0.8377, 0.1186], ["O", 0.9217, 0.1326, 0.6638], ["O", 0.6468, 0.7185, 0.9369], ["O", 0.456, 0.2254, 0.2022], ["O", 0.7051, 0.7209, 0.3756], ["Hf", 0.7606, 0.7917, 0.5261], ["Hf", 0.4166, 0.248, 0.3714], ["O", 0.6323, 0.2242, 0.552], ["O", 0.505, 0.6155, 0.5523], ["O", 0.5883, 0.55, 0.2549], ["O", 0.5104, 0.9877, 0.631], ["Hf", 0.4271, 0.2458, 0.0256], ["O", 0.3286, 0.964, 0.818], ["Hf", 0.6233, 0.052, 0.5193], ["Hf", 0.7431, 0.6218, 0.2283], ["Si", 0.7214, 0.6006, 0.9576], ["Hf", 0.725, 0.1039, 0.9463], ["O", 0.4557, 0.746, 0.3764], ["O", 0.1729, 0.7311, 0.7122], ["O", 0.1098, 0.929, 0.4101], ["O", 0.0444, 0.6667, 0.5333], ["Hf", 0.3461, 0.0452, 0.6528], ["O", 0.6886, 0.4264, 0.6571], ["O", 0.2524, 0.4867, 0.7654], ["Si", 0.3576, 0.9725, 0.1514], ["Hf", 0.9422, 0.5618, 0.4241], ["O", 0.1567, 0.3488, 0.6275]]}, "structure_after_r2scan": {"lattice_angstrom": [[11.532, 0.013, 0.061], [0.013, 11.416, 0.322], [0.061, 0.322, 11.475]], "sites_fractional": [["Hf", 0.0171, 0.8153, 0.2981], ["O", 0.2833, 0.2396, 0.9054], ["O", 0.4076, 0.7374, 0.7257], ["Hf", 0.8417, 0.5054, 0.7053], ["O", 0.7739, 0.0799, 0.1173], ["O", 0.5264, 0.1274, 0.3748], ["O", 0.2794, 0.0159, 0.2588], ["O", 0.1179, 0.8881, 0.8737], ["O", 0.8047, 0.581, 0.0734], ["O", 0.2116, 0.6153, 0.1756], ["O", 0.7035, 0.9962, 0.3047], ["O", 0.4969, 0.9655, 0.1944], ["O", 0.8826, 0.3384, 0.4654], ["O", 0.2681, 0.6227, 0.5686], ["Si", 0.1987, 0.5852, 0.3163], ["Hf", 0.4757, 0.8028, 0.5623], ["Si", 0.5149, 0.4469, 0.9303], ["O", 0.1715, 0.7237, 0.3538], ["Hf", 0.0028, 0.2808, 0.5839], ["Hf", 0.713, 0.3424, 0.404], ["O", 0.7145, 0.1868, 0.7875], ["Hf", 0.5822, 0.2937, 0.6958], ["Hf", 0.167, 0.787, 0.5279], ["O", 0.5327, 0.3976, 0.3906], ["O", 0.8471, 0.7881, 0.6895], ["O", 0.4347, 0.3911, 0.643], ["O", 0.3238, 0.138, 0.486], ["Hf", 0.2797, 0.7943, 0.8234], ["O", 0.4316, 0.1827, 0.706], ["O", 0.9826, 0.461, 0.596], ["O", 0.8839, 0.0984, 0.8871], ["O", 0.6656, 0.9443, 0.8761], ["Hf", 0.7169, 0.7925, 0.8181], ["Hf", 0.5908, 0.8245, 0.2873], ["O", 0.2562, 0.706, 0.9701], ["Si", 0.2242, 0.738, 0.1008], ["O", 0.9009, 0.8482, 0.4274], ["O", 0.3433, 0.0573, 0.0399], ["O", 0.5167, 0.3169, 0.8684], ["Hf", 0.221, 0.0712, 0.9], ["Hf", 0.0009, 0.9215, 0.0058], ["O", 0.9263, 0.6677, 0.2936], ["Hf", 0.9984, 0.7804, 0.7643], ["Hf", 0.1965, 0.1082, 0.3757], ["Hf", 0.6058, 0.1274, 0.2079], ["Si", 0.8324, 0.0191, 0.2387], ["O", 0.0977, 0.808, 0.1159], ["Hf", 0.4824, 0.5817, 0.3799], ["O", 0.5774, 0.1518, 0.0266], ["O", 0.2079, 0.1358, 0.7284], ["Si", 0.8586, 0.1811, 0.7695], ["Hf", 0.4033, 0.5615, 0.6839], ["Hf", 0.9524, 0.0035, 0.506], ["Hf", 0.2937, 0.3046, 0.7317], ["O", 0.7807, 0.9801, 0.5514], ["O", 0.925, 0.9259, 0.18], ["O", 0.6425, 0.4648, 0.9829], ["O", 0.8167, 0.6053, 0.5591], ["O", 0.0884, 0.0665, 0.0068], ["O", 0.9089, 0.3149, 0.7492], ["O", 0.0654, 0.1506, 0.4858], ["O", 0.4869, 0.5463, 0.8341], ["O", 0.3109, 0.8874, 0.5677], ["O", 0.7777, 0.4954, 0.3421], ["O", 0.7791, 0.5975, 0.8371], ["O", 0.6314, 0.7823, 0.6645], ["O", 0.3235, 0.5281, 0.3519], ["O", 0.7198, 0.8066, 0.1748], ["Hf", 0.1276, 0.5438, 0.657], ["O", 0.9082, 0.0774, 0.3362], ["O", 0.0465, 0.8938, 0.6215], ["O", 0.6034, 0.8799, 0.458], ["O", 0.0921, 0.5033, 0.3628], ["O", 0.8932, 0.8325, 0.9021], ["O", 0.25, 0.2586, 0.3079], ["O", 0.4223, 0.4109, 0.0323], ["O", 0.9965, 0.5972, 0.7672], ["O", 0.7057, 0.2502, 0.2715], ["O", 0.3232, 0.8329, 0.1337], ["O", 0.9166, 0.1285, 0.6526], ["O", 0.6417, 0.7047, 0.9532], ["O", 0.4558, 0.232, 0.1932], ["O", 0.7018, 0.7122, 0.3874], ["Hf", 0.7598, 0.7844, 0.5301], ["Hf", 0.413, 0.2646, 0.3581], ["O", 0.6515, 0.2247, 0.5455], ["O", 0.5094, 0.6178, 0.5501], ["O", 0.5722, 0.6372, 0.2385], ["O", 0.5098, 0.9885, 0.6129], ["Hf", 0.4215, 0.2387, 0.0174], ["O", 0.3331, 0.9604, 0.8145], ["Hf", 0.6301, 0.0497, 0.5012], ["Hf", 0.7582, 0.6432, 0.225], ["Si", 0.7168, 0.585, 0.9667], ["Hf", 0.714, 0.0809, 0.9449], ["O", 0.4436, 0.7586, 0.3864], ["O", 0.1663, 0.7283, 0.7168], ["O", 0.1046, 0.9323, 0.4057], ["O", 0.0433, 0.6624, 0.5324], ["Hf", 0.3471, 0.0466, 0.6464], ["O", 0.6917, 0.4225, 0.6819], ["O", 0.2602, 0.4792, 0.7662], ["Si", 0.3591, 0.9674, 0.1578], ["Hf", 0.9326, 0.5356, 0.4327], ["O", 0.1617, 0.3501, 0.6232]]}, "run_times": ["r²SCAN and HSE06 on the channel's crystal in our DFT code (8 atoms): 120 s on 16 vCPUs (Intel Xeon).", "melt, quench and vibrations of the glass with PET-MAD, 6 runs (105 atoms): 2,193 to 2,435 s each on 4 vCPUs (AMD EPYC).", "r²SCAN relaxation of the glass in our DFT code, 6 runs (105 atoms): 224 to 977 s each on 16 vCPUs (AMD EPYC, Intel Xeon).", "levels of the glass in our DFT code, once with HSE06 and twice with dielectric-dependent PBE0, 6 runs (105 atoms): 405 to 776 s each on 16 vCPUs (AMD EPYC, Intel Xeon).", "melt and quench of the insulator on the channel with PET-MAD, 10 runs (224 atoms): 981 to 1,830 s each on 16 vCPUs (AMD EPYC).", "r²SCAN relaxation of the stack in our DFT code, 10 runs (224 atoms): 171 to 365 s each on 16 vCPUs (AMD EPYC, Intel Xeon)."]}